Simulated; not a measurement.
{"formula": "NiPt6Sb", "space_group": "Fmmm", "property": "electric field gradients and quadrupole couplings", "method": {"name": "r²SCAN", "program": "our DFT code", "known_error": "These runs use our DFT code's usual PAW data, as the ground state did."}, "notes": ["The gradients are for atoms at rest. Vzz is the tensor's principal value of largest size. A coupling is the size of eQVzz/h, for the isotope's tabulated quadrupole moment Q (Stone, IAEA, INDC(NDS)-0833, 2021). A site's number counts its element's sites in the structure's order.", "Spin–orbit coupling is left out, which can move the gradients at and beside Pt and Sb. In our tests it moved some heavy elements' by next to nothing, and Bi's in Bi₂Se₃ by over half.", "The gradients are those of the magnetic state, whose order, uneven filling of the orbitals or slight distortion can give a site a gradient or an asymmetry that the structure's symmetry forbids. Where it makes a site's atoms differ, the largest is given. An NQR line leaves out the hyperfine field of that order, which would split it.", "The remaining notes are on the crystal's structure and ground state.", "r²SCAN can give a metal moments that are too large, or that the real one lacks, and can choose the wrong order."], "caution": "Some of these results are doubtful; see the notes after them.", "values": {"sites": {"Ni": {"Vzz_1e21_V_per_m2": 4.25, "asymmetry": 0.63, "isotope": "61Ni", "quadrupole_coupling_size_MHz": 16.7, "highest_NQR_line_MHz": 8.86}, "Pt1": {"Vzz_1e21_V_per_m2": 3.25, "asymmetry": 0.54, "Vzz_axis": "along c (along its bonds to Ni and Sb)"}, "Pt2": {"Vzz_1e21_V_per_m2": 7.93, "asymmetry": 0.9, "Vzz_axis": "at 31° to its shortest bond (to Sb)"}, "Sb": {"Vzz_1e21_V_per_m2": 6.57, "asymmetry": 0.36, "isotope": "121Sb", "quadrupole_coupling_size_MHz": 86.2, "highest_NQR_line_MHz": 25.2}}}, "structure": {"cell": {"a": 5.541, "b": 7.664, "c": 11.595}, "sites": [["Ni", "4a", 0, 0, 0], ["Pt", "8i", 0, 0, 0.2437], ["Pt", "16j", 0.25, 0.25, 0.122], ["Sb", "4b", 0, 0, 0.5]], "relaxed_in": "r²SCAN", "starting_structure": "a calculated one from the Alexandria database"}, "ground_state": {"method": "r²SCAN", "program": "our DFT code", "energy_above_hull_meV_per_atom": 81, "magnetic_order": "ferromagnetic", "kind_of_order_is_decided_in_this_method": false}, "notes_on_the_results": {"notes": ["By Löwdin's projections in our DFT code, Pt1's d orbitals hold 9.05 electrons, and dxy + dx²−y² − (dxz + dyz)/2 − dz² is −0.09, with z along the axis of Vzz; Pt2's d orbitals hold 9.05 electrons, and dxy + dx²−y² − (dxz + dyz)/2 − dz² is +0.02, with z along the axis of Vzz. These counts move charge from anions to cations, so they compare only between sites with like neighbours, and to about 0.03 electron. A positive imbalance makes Vzz more positive, but uneven p orbitals, which aren't counted, often outweigh it.", "The gradient at Pt1 and Pt2 is what is left of large parts that cancel.", "The gradient at Ni is less sure than the known error says. In our repeats of gradients over 0.3 × 10²¹ V/m² that passed our other checks, our DFT code's and VASP's sizes differed by over a quarter at 17 of 48 sites of Ni, against 4% of the sites of most other elements.", "At Ni and Sb, a coarser mesh of k-points may change the gradient by up to a quarter, or by 0.04 × 10²¹ V/m² where it is small.", "We haven't compared a gradient at Pt1 and Pt2 with measurement, so the known error doesn't cover it.", "Where the asymmetry is near 1, Vzz's sign and axis say little.", "The remaining notes are on the crystal's structure and ground state.", "The magnetic order is undecided, since the lowest states are too close to rank with confidence.", "A non-collinear magnetic order, of which none was calculated, is likely to be lower."]}, "run_times": {"this_property": ["Our DFT code, r²SCAN single point with electric field gradients (8 atoms, 3,456 k-points, spin-polarised): 3.1 min on 16 vCPUs (Intel Xeon).", "Our DFT code, r²SCAN single point with electric field gradients on a coarser k-mesh as a check (8 atoms, 1,536 k-points, spin-polarised): 83 s on 16 vCPUs (Intel Xeon).", "Our DFT code, r²SCAN single point (8 atoms, 1,152 k-points, spin-polarised): 76 s on 16 vCPUs (AMD EPYC).", "Together these used 93 vCPU-minutes."]}}